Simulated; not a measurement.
{"step": "(CH3)2NNH2* → N(CH3)2* + NH2*", "covered_by": "O*, 12 in the cell, or 10.7 a nm²", "face": "Mo(110)", "about": "Part of a network of reactions for the thermal atomic layer deposition of Mo on itself. The slab was cut from the crystal at rev-vdW-DF2's lattice (a = 3.149 Å), and is 6.7 Å thick, with its lowest 50% of atoms held. In rev-vdW-DF2's tests of this slab with Cl, CO and an adatom, a finer k-mesh than the energies' moved an energy of adsorption by up to 0.03 eV (1.5%), a wider cell (where the site was the same) by 0.02 eV (0.8%), and more held layers by 0.02 eV (0.9%), where the percentages are of those energies' mean size. ", "method": "Plane-wave PAW DFT in our DFT code. rev-vdW-DF2 made the structures and vibrations, from starts that learned potentials proposed, and r²SCAN+rVV10, optB88-vdW and RPBE are single points on those structures. optB88-vdW is close kin to rev-vdW-DF2, so their agreement shows little. RPBE has no dispersion, so it binds large fragments too weakly, to the slab and to each other. A star marks what is adsorbed. Energies are electronic, with no zero-point energy unless they say so. PET-MAD ran with D3 dispersion. The slab is Mo64, with its lowest 32 atoms held, in a cell of 1.12 nm² by 25 Å, with a dipole correction. Its k-mesh is 2×2 shifted for structures and 3×3 for energies, which are extrapolated from a Gaussian smearing of 0.2 eV. Each energy had a search for lower electronic states. rev-vdW-DF2's also tested for a magnet, and the other methods have spin only where it found one. In a bond or a structure the slab's atoms are marked (s) and the layer's (l), and z is from the slab's highest atom under the layer alone. Atoms count as bonded within 1.22 times the sum of their covalent radii plus 0.1 Å, and hollows of different stacking aren't told apart. Wavenumbers are with the slab held still, so by the reduced mass the stretch of a bond to one of its atoms is too low, by up to about half where that atom is much the lighter. The layer is held still too, so the stretch of a heavy atom's bond to one of its light atoms can be several times too low. The layer's copies are spectators, and whatever the equation names is added to them. Every structure has that same count, which stay whole on the slab but are arranged anew, and its energy is taken against the layer alone, as its own search arranged it, which needn't be the lowest way. What is added can squeeze the spectators into the rest of a small cell, which can cost more than on a wide face at this coverage. Only a metal atom that is added, bare or in a complex, may bond to spectators, and not if one of its ligands is their like. Any other bond to one counts as another species, and so as another step. Whether such a layer would form, or last at a process's temperature, isn't tested here. Each reactant and product is at its lowest found, in a cell of its own with the whole layer.", "the_layer_alone_in_rev-vdW-DF2": {"copies_by_their_bonds": {"O to 3 Mo": 11, "O to 4 Mo": 1}}, "search": "The learned potential PET-MAD began 18 scans and 40 guesses with the bonds half made, tried tops in 112 further arrangements of the spectators, and refined the lowest. DFT tried 3 of its lowest paths, and a lower one may exist. Moves between sites, of the spectators too, are taken to be faster than the step.", "known_errors": ["Against 15 barriers of small molecules on Ru, Rh, Ir and NiAl, derived from measurements (three are those of functionals that match molecular beams, one of them RPBE), the mean absolute error was 0.41 eV (46% of the mean size) in rev-vdW-DF2, 0.50 (55%) in r²SCAN+rVV10, 0.35 (39%) in optB88-vdW and 0.16 (18%) in RPBE. On average rev-vdW-DF2 put the 7 from the gas 0.56 eV (77%) too low, the 5 splittings on the surface 0.29 eV (31%) too low and the 3 recombinations 0.28 eV (22%) too high. In rev-vdW-DF2, 29 differences between them of over 0.2 eV (0.87 on average) were 58% off, and 86% had the right sign. So rev-vdW-DF2 missed our pass mark (0.2 eV and 25%, with differences under 50% off and 85% right in sign). RPBE met it. Trends between faces are barely tested. No measured case had a halogen, a precursor or a large ligand, or was on Mo or a silicide.", "That check is of clean faces. Among spectators only two values were checked, water's binding among O on Ru and CO's barrier to burning among O on Rh (with 0.44 of a layer, against the measured 0.5), and the mean absolute error was 0.18 eV (20% of the mean size) in rev-vdW-DF2, 0.33 (37%) in r²SCAN+rVV10, 0.18 (21%) in optB88-vdW and 0.27 (30%) in RPBE. These are too few for a pass.", "A lower arrangement may exist. A fragment that is no step's reactant has seldom had such a start.", "Of 161 random states and tops on covered faces, a search twice as long from another seed found one lower by over 0.1 eV for 29 (18%), by 1.12 eV at most, and only a higher one for 25. It found one for 1 of the 2 that had none.", "In 14 random cases with no spin in the narrower cells, VASP's r²SCAN+rVV10 gave the saddles' heights over their two ends within 0.008 eV of this program's on average (1.0% of their mean size), and 0.04 eV at worst."], "outcome": "The top is a saddle that was converged on DFT's forces, with a negative curvature along its mode. DFT relaxations from its two sides gave the structures before and after it. Those could stop at 0.05 eV/Å, so either may be a shelf and no true minimum.", "top_above_the_reactants_eV": {"covered": {"rev-vdW-DF2": 0.74, "r²SCAN+rVV10": 0.83, "optB88-vdW": 0.7, "RPBE": 0.83, "range": "0.13 eV, 17% of their mean size (0.13 eV without RPBE)"}, "clean": {"rev-vdW-DF2": 0.34, "r²SCAN+rVV10": 0.45, "optB88-vdW": 0.29, "RPBE": 0.32}}, "top_above_the_free_molecule_eV": {"covered": {"r²SCAN+rVV10": -1.29, "optB88-vdW": -1.33, "RPBE": 0.26, "signs": "differ, but only by RPBE's"}, "clean": {"rev-vdW-DF2": -1.44, "r²SCAN+rVV10": -1.52, "optB88-vdW": -1.51, "RPBE": -0.29}}, "top_above_the_products_eV": {"covered": {"rev-vdW-DF2": 2.75, "r²SCAN+rVV10": 3.01, "optB88-vdW": 2.66, "RPBE": 2.63, "range": "0.38 eV, 14% of their mean size (0.35 eV without RPBE)"}, "clean": {"rev-vdW-DF2": 2.66, "r²SCAN+rVV10": 2.87, "optB88-vdW": 2.65, "RPBE": 2.54}}, "reaction_energy_eV": {"covered": {"rev-vdW-DF2": -2.01, "r²SCAN+rVV10": -2.18, "optB88-vdW": -1.96, "RPBE": -1.8, "range": "0.38 eV, 19% of their mean size (0.22 eV without RPBE)", "signs": "agree"}, "clean": {"rev-vdW-DF2": -2.32, "r²SCAN+rVV10": -2.42, "optB88-vdW": -2.35, "RPBE": -2.22}}, "rise_of_the_top_from_the_clean_face_eV": {"r²SCAN+rVV10": 0.23, "optB88-vdW": 0.18, "RPBE": 0.55, "signs": "agree"}, "rates": {"about": "By transition-state theory, at kT/h over the highest in free energy of the top and the two sides, with no tunnelling, diffusion or count of equivalent paths. Where two fragments meet, a constant is per site, and is to be multiplied by both coverages. The adsorbate's atoms vibrate harmonically on a rigid slab, with imaginary modes and those under 50 cm⁻¹ raised to that, which understates the entropy of what is loosely bound. They leave out the layer's own vibrations and the entropy of its arrangements.", "°C": [200, 300, 400], "forward": {"rev-vdW-DF2_zero_point_change_to_the_top_eV": -0.15, "rev-vdW-DF2_prefactor_over_the_top_at_300_°C_per_s": "1.6e+13", "log10_rate_constant_per_s": {"rev-vdW-DF2": [6.8, 8.0, 8.8], "r²SCAN+rVV10": [5.8, 7.2, 8.1], "optB88-vdW": [7.2, 8.3, 9.1], "RPBE": [5.8, 7.2, 8.2], "range": [1.4, 1.1, 1.0], "range_without_RPBE": [1.4, 1.1, 1.0]}}, "backward": {"rev-vdW-DF2_zero_point_change_to_the_top_eV": -0.03, "rev-vdW-DF2_prefactor_over_the_top_at_300_°C_per_s": "1.6e+13", "log10_rate_constant_per_s": {"rev-vdW-DF2": [-15.7, -10.6, -7.1], "r²SCAN+rVV10": [-18.6, -13.0, -9.0], "optB88-vdW": [-14.8, -9.9, -6.4], "RPBE": [-14.6, -9.7, -6.2], "range": [4.0, 3.3, 2.8], "range_without_RPBE": [3.8, 3.1, 2.6]}}, "from_the_gas": {"about": "Of an ideal gas that is trapped at every collision, and then either leaves or takes this step, on 15 sites a nm². It assumes a free way to where the path begins, which may be a ready hole in the layer, so the real chance may be orders of magnitude lower.", "collisions_per_site_and_s_at_10_Pa": [10000.0, 9500.0, 8700.0], "log10_chance_per_collision_if_the_way_in_is_free": {"rev-vdW-DF2": [0.0, 0.0, 0.0], "r²SCAN+rVV10": [0.0, 0.0, 0.0], "optB88-vdW": [0.0, 0.0, 0.0], "RPBE": [-7.8, -7.2, -6.8], "range": [7.8, 7.2, 6.8], "range_without_RPBE": [0.0, 0.0, 0.0]}}}, "in_rev-vdW-DF2": {"apart": {"(CH3)2NNH2*": "N to 1 Mo (×2)", "N(CH3)2*": "H to 1 Mo; N to 2 Mo", "NH2*": "N to 2 Mo"}, "along_the_path": {"before": {"eV_against_the_top_on_the_structures_mesh": -0.57, "parting_N5–N10_Å": 1.49, "bonded": "N to 1 Mo (×2)"}, "top": {"eV_against_the_top_on_the_structures_mesh": 0.0, "parting_N5–N10_Å": 1.99, "bonded": "N to 1 Mo; N to 2 Mo"}, "after": {"eV_against_the_top_on_the_structures_mesh": -1.83, "parting_N5–N10_Å": 2.93, "bonded": "N to 2 Mo (×2)"}}, "at_the_top": {"bonds_to_the_slab_Å": {"N5–Mo(s)": [2.29], "N10–Mo(s)": [2.18, 2.5]}, "own_bonds_Å": {"C1–N5": 1.46, "N5–C6": 1.46}, "bader_charge_e": -0.12, "bader_charges_e": {"C1": 0.3, "N5": -0.82, "C6": 0.31, "N10": -0.97}, "work_function_eV": {"the_layer_alone": 5.94, "with_it": 4.79}, "wavenumbers_cm-1": "367i 106 125 159 212 229 235 277 292 345 431 495 500 700 861 879 980 1055 1091 1121 1182 1367 1391 1409 1422 1428 1447 1473 2910 2915 2966 2973 3013 3032 3231 3321", "to_the_nearest_spectators_Å": ["H12–O(l) 2.10", "H7–O(l) 2.36", "H2–O(l) 2.51"], "structure_Å": "C1 0.00 0.00 2.98; H2 0.71 -0.62 2.42; H3 -0.90 -0.61 3.18; H4 0.44 0.29 3.94; N5 -0.40 1.17 2.21; C6 -1.11 2.13 3.06; H7 -1.19 3.11 2.57; H8 -2.13 1.76 3.25; H9 -0.59 2.24 4.02; N10 1.27 2.16 1.75; H11 1.32 2.93 2.44; H12 1.92 1.42 2.06; Mo(s) -1.15 0.88 0.06; Mo(s) 0.76 3.22 -0.09; Mo(s) 1.57 0.70 -0.26; O(l) 2.79 -0.20 1.06; O(l) -1.67 4.89 1.11; O(l) 0.88 -2.73 1.07"}}, "doubts": ["The barrier to getting through the layer from the gas has no estimate here, and may be what limits this step."], "run_times": ["a search for a fragment's layers with the learned potential PET-MAD (89 atoms): 1,288 s on 16 vCPUs (AMD EPYC).", "anneals by molecular dynamics, and relaxations with a learned potential, and not DFT (76 atoms): 125 s on one shared H100.", "relaxations with a learned potential, and not DFT (76 atoms): 2 s on one shared H100.", "rev-vdW-DF2 relaxation of a slab in our DFT code, 5 runs (76 atoms): 40 to 202 s each on 16 vCPUs (AMD EPYC, Intel Xeon).", "rev-vdW-DF2 single point on a slab in our DFT code, with a search for lower electronic states, 4 runs (76 to 88 atoms): 20 to 472 s each on 16 vCPUs (AMD EPYC).", "a search for a fragment's poses with the learned potential PET-MAD (76 atoms): 251 s on 16 vCPUs (AMD EPYC).", "a search for a step's saddles with the learned potential PET-MAD, 2 runs (76 to 88 atoms): 866 to 1,937 s each on 16 vCPUs (AMD EPYC, Intel Xeon).", "a search for a fragment's poses among spectators with the learned potential PET-MAD (88 atoms): 278 s on 16 vCPUs (Intel Xeon).", "rev-vdW-DF2 search for a saddle and its ends in our DFT code, with the learned potential PET-MAD choosing the steps (88 atoms): 800 s on 16 vCPUs (AMD EPYC).", "r²SCAN+rVV10 single point on a slab in our DFT code, with a search for lower electronic states, 2 runs (76 to 88 atoms): 150 to 688 s each on 16 vCPUs (AMD EPYC, Intel Xeon).", "optB88-vdW single point on a slab in our DFT code, with a search for lower electronic states, 2 runs (76 to 88 atoms): 63 to 68 s each on 16 vCPUs (AMD EPYC).", "RPBE single point on a slab in our DFT code, with a search for lower electronic states, 2 runs (76 to 88 atoms): 35 to 65 s each on 16 vCPUs (AMD EPYC).", "rev-vdW-DF2 force constants of an adsorbate by finite differences in our DFT code, 2 runs (88 atoms): 550 to 945 s each on 16 vCPUs (AMD EPYC)."]}